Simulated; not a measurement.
{"formula": "SrPdAl", "space_group": "P4/nmm", "property": "Bader charges", "method": {"name": "r²SCAN, with Bader's analysis of the density", "program": "our DFT code", "known_error": "In our tests on over 100 crystals, our DFT code's and VASP's mean charges of an element differed by 0.01 e in the median, and by about 0.3 e at most, in perchlorates, where our DFT code's match a calculation with all the electrons."}, "notes": ["A Bader charge is not an oxidation state: in a salt it's usually smaller, and in an alloy it also counts how the atoms share the space.", "Our own script averages the atoms' charges, and gives any maximum of the density on a bond between two like atoms of a non-metal or metalloid to those atoms.", "Electrons between the atoms, as in an electride, count as an atom's unless the density has a maximum there."], "caution": "The crystal's structure or ground state is in some doubt; see the notes after the results.", "structure": {"origin_choice": 2, "cell": {"a": 4.349, "c": 7.734}, "sites": [["Sr", "2c", 0.25, 0.25, 0.3343], ["Pd", "2c", 0.25, 0.25, 0.8263], ["Al", "2a", 0.75, 0.25, 0]], "relaxed_in": "r²SCAN", "starting_structure": "a calculated one from the Alexandria database"}, "values": {"mean_charges_e": {"Sr": 1.27, "Pd": -2.66, "Al": 1.39}, "mean_basin_volumes_Å3": {"Sr": 22.7, "Pd": 39.7, "Al": 10.7}}, "ground_state": {"method": "r²SCAN", "program": "our DFT code", "energy_above_hull_meV_per_atom": 28, "magnetic_order": "none"}, "notes_on_the_results": {"notes": ["The remaining notes are on the crystal's structure and ground state.", "Another structure of this formula, one built by analogy with a form of CaPdAl, in space group Pbcm, lies 15 meV per atom below the crystal."]}, "run_times": {"this_property": ["Our DFT code, r²SCAN single point with Bader charges (6 atoms, 576 k-points): 15 s on 4 vCPUs (AMD EPYC)."]}}